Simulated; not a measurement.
{"formula": "Mg2VF6", "space_group": "P4_2/mnm", "property": "magnetocrystalline anisotropy and orbital moments", "method": {"name": "r²SCAN with spin–orbit coupling, in the projected form, by second variation, without the spins' canting", "program": "dft", "known_error": "On insulators with first-row d³ or high-spin d⁵ ions in our tests, it missed the measured anisotropy by up to 0.35 meV per magnetic atom. On eight of those in the DFT code, second variation missed by up to 0.13 meV, which was half of that crystal's measured value, and gave the wrong sign for one with a tiny anisotropy. r²SCAN has no unique form for spins that can tilt. On 60 random magnets with small cells, in the DFT code but with older PAW data and coarser k-meshes, the spin–orbit part in its multicollinear form, which we trust less, differed from the projected form's by a median of 21%, and had the other sign for 6."}, "notes": ["These values belong to the calculated collinear order, which may well not be the real one, and another order would have others.", "The anisotropy is for 0 K, and includes the dipolar energy. We haven't tested the orbital moments against measurements.", "The remaining notes are on the crystal's structure and ground state.", "In our tests on five chlorides and bromides, the gap in r²SCAN with a U was up to 1.5 eV too narrow. We have tested no fluoride, whose gap may be several eV too narrow.", "r²SCAN+U can choose the wrong magnetic order, or give one to a crystal that really has none."], "caution": "Some of these results are doubtful; see the notes after them.", "structure": {"cell": {"a": 4.692, "c": 9.321}, "sites": [["Mg", "4e", 0, 0, 0.3332], ["V", "2a", 0, 0, 0], ["F", "4f", 0.3116, 0.3116, 0], ["F", "8j", 0.2996, 0.2996, 0.3265]], "relaxed_in": "r²SCAN+U (U = 1 eV on V)", "starting_structure": "a calculated one from the Alexandria database"}, "values": {"anisotropy_constant_MJ_per_m3": -0.05, "anisotropy_energy_meV_per_magnetic_atom": -0.032, "easy_plane_at_right_angles_to": "c", "direction_is_clear_of_the_known_error": false, "spin_magnetisation_T": 0.34, "orbital_moments_μB": {"spins along c": {"V": -0.024}, "spins along a": {"V": -0.026}}}, "ground_state": {"method": "r²SCAN+U", "program": "dft", "energy_above_hull_meV_per_atom": 4, "magnetic_order": "ferromagnetic", "kind_of_order_is_decided_in_this_method": false}, "notes_on_the_results": {"notes": ["Spin–orbit coupling is added to the collinear state by second variation. In r²SCAN the spin moments within atomic spheres are V 2.26 μB. This calculation leaves out the U, so its moments and gap differ from the ground state's. Without spin–orbit coupling, and on a rough k-mesh, the gap is about 2.3 eV.", "The spins come out lying in the plane at right angles to c. Along c they cost 0.0322 meV per magnetic atom more, so K = −0.050 MJ/m³. K is less than semilocal functionals usually miss by in an insulator, so which direction is easier isn't settled.", "In meV per magnetic atom, the energy along a less that along c is made of −0.0290 from spin–orbit coupling in second variation and −0.0033 from the dipolar fields between the atoms (without a sample's shape). Half the change in each element's spin–orbit energy is Mg +0.0000, V −0.0285, F −0.0006. That splits what two elements cause together equally between them, and would add up to the first part if second order were exact.", "Orbital moments are means over a site's atoms, projected on orthogonalised (Löwdin) atomic orbitals, in second variation, and positive where parallel to the atom's spin.", "The anisotropy field 2|K|/M would be 0.371 T, but no field, magnetic hardness or energy product is given as a value, since K's sign isn't settled.", "The dipolar part is summed over the spin density of the run without spin–orbit coupling. It leaves out each atom's field on itself, taking an atom to be all the points that lie nearest to it. With touching spheres as the atoms, it would be −0.0086 meV per magnetic atom, in place of −0.0033.", "In its projected form, r²SCAN sees the spin density only along the direction that is being tested, so a tilt of the spins away from that direction has no exchange field. Symmetry lets the spins cant when they lie along some of these directions. The projected form leaves out the energy of that canting, which can exceed the whole anisotropy, and reverse its sign. Second variation in the multicollinear form, which includes canting but can also give an ion a false anisotropy, above all one of spin ½, would make the whole energy along a less that along c −0.0320 meV per magnetic atom, in place of −0.0322.", "The finest k-mesh has 600 points, with a smearing of 0.05 eV. The directions are compared by their free energies at that smearing. The PAW data and the cutoff, of 627 eV, are the defaults of the DFT code.", "The remaining notes are on the crystal's structure and ground state.", "The magnetic order is undecided, since the lowest states are too close to rank with confidence.", "The gap depends on the order: in r²SCAN+U and on the same k-points, another state, with opposed spins and no net moment, has a gap that is 0.16 eV wider."]}, "run_times": {"this_property": ["r²SCAN single point (18 atoms, 75 k-points, spin-polarised): 34 s on 4 vCPUs (Intel Xeon).", "NumPy and SciPy, dipolar sum over the spin density: 28 s on 4 vCPUs (Intel Xeon).", "r²SCAN single point with force-theorem magnetic anisotropy, continued from the converged state, 2 runs (18 atoms, 75 k-points, 600-point k-mesh for the non-self-consistent bands, spin-polarised): 4.9 to 5.0 min each on 4 vCPUs (Intel Xeon).", "Together these used 44 vCPU-minutes."]}}